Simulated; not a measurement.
{"formula": "LiAlP2Se6", "space_group": "C2", "property": "spin–orbit splittings at the band edges", "method": {"name": "r²SCAN with spin–orbit coupling", "program": "dft", "known_error": "In our tests on 11 semiconductors with no atom heavier than tellurium, r²SCAN's split-off energies were typically 5% under the measured ones (in Carrier and Wei, arXiv:cond-mat/0403409), while its gaps are usually too narrow, and its spin splittings have had only one test against measurement (Sakano et al., arXiv:1205.3005)."}, "notes": ["The bands, and so the gap, were made self-consistent with spin–orbit coupling, with no atom moved.", "Coordinates of k are in the reciprocal axes of the conventional cell.", "The remaining notes are on the crystal's structure and ground state.", "The gap in r²SCAN+rVV10 is typically 20 to 30% too narrow, by our tests."], "values": {"r²SCAN_gap_without_the_coupling_eV": 2.34, "r²SCAN_gap_with_the_coupling_eV": 2.26, "valence_top_at": "near k = (0.11, 0.99, 0.01)", "conduction_bottom_at": "near k = (0.67, 0, −0.5)", "valence_spin_splitting_meV": 75, "valence_spin_splitting_coefficient_α_eV_Å": 0.43, "conduction_spin_splitting_meV": 77}, "structure": {"cell": {"a": 6.278, "b": 10.882, "c": 7.049, "beta": 106.73}, "sites": [["Li", "2a", 0, 0, 0], ["Al", "2a", 0, 0.6659, 0], ["P", "4c", 0.053, 0.3329, 0.1631], ["Se", "4c", 0.2301, 0.5078, 0.249], ["Se", "4c", 0.2327, 0.6702, 0.7534], ["Se", "4c", 0.2424, 0.8205, 0.2474]], "relaxed_in": "r²SCAN+rVV10", "starting_structure": "a guess, made by putting other elements into another crystal's structure, and relaxing or resizing it with learned potentials"}, "ground_state": {"method": "r²SCAN+rVV10", "program": "dft", "energy_above_hull_meV_per_atom": 0, "magnetic_order": "none"}, "notes_on_the_results": {"notes": ["Without the coupling, neither edge is a threefold level that lies clear of the other bands, so no split-off energy is given.", "Spins at the valence edge: the band's two branches lie 75 meV apart. The edge lies 0.116 Å⁻¹ from the zone-boundary point k = (0, 1, 0), where time reversal makes them meet, and 27 meV higher than the band there. Near that point they part by 2αk, with a linear coefficient α of 0.43 eV Å roughly along [1 0 1] and next to nothing across it. The spins keep mostly to one axis, along [1 0 0]. Their component along it makes up 100% of their squared length, with each direction of k weighted by its splitting squared. Rashba's pattern makes up 31% of the spins' squared length, with the same weights.", "Spins at the conduction edge: the band's two branches lie 77 meV apart, with their spins roughly along [1 0 3]. The edge is a valley away from the k-points at which time reversal makes them meet, so it has no linear coefficient. Of such points the band comes nearest to the edge at Γ, 98 meV higher, near which its branches part by 2αk, with α of 0.10 eV Å roughly along [3 0 2], 0.06 along [0 1 0], and next to nothing at right angles to both."]}, "run_times": {"this_property": ["r²SCAN single point, 2 runs (10 atoms): 14 s (45 k-points) and 19 s (180 k-points) on 4 vCPUs.", "r²SCAN single point with band energies, 3 runs (10 atoms, 45 k-points): from 20 s (bands at 59 k-points) to 29 s (bands at 77 k-points) on 4 vCPUs, summing to 72 s.", "r²SCAN+SOC single point with band energies (10 atoms, 45 k-points, with a search for the band edges over many further k-points): 39 s on 16 vCPUs (AMD EPYC).", "Together these used 17 vCPU-minutes."]}}